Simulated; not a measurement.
{"material": "amorphous SiO₂/largely crystalline HfO₂ with an oxide layer of Mo", "family": "dipole layers between amorphous silica and largely crystalline hafnia", "design": {"dopant": "Mo", "codopant": null, "share": 50}, "added_cations_1e14_per_cm2": {"Mo": 7.26}, "method": "Learned potentials made this structure. NEP89 quenched the two films, and PET-MAD relaxed them, and then, with every mass set to 25 u, melted the middle of the stack at 5000 K, held it at 3200 K for 4.5 ps, cooled it to 1400 K in 9 ps and then to 100 K, and relaxed it. r²SCAN at 500 eV (PAW, Γ point, dipole correction) then relaxed it for up to 12 steps, towards 0.12 eV/Å. Atoms tagged 0 stayed where the potentials put them, and those tagged 2 moved as one body. The undoped stacks' and crystalline oxides' values were calculated beforehand in the DFT code, with the same PAW files. A threshold shift is the vacuum step of a blank, which is the same stack with a layer of HfO₂, less this stack's.", "check_against_measurements": "This method missed its check: for six elements, differences between mean shifts were 0.32 V off, where 0.25 was allowed and predicting no change gives 0.44. That supports a large change's direction, and not its size. The other quantities are unchecked. No measured shift was compared for Mo.", "limits": "There is no silicon channel, gate metal or fixed charge, and the layer was put at the interface by hand. The potentials have no explicit long-range electrostatics. PET-MAD's energies favour large dipoles more than r²SCAN's do, so it probably exaggerates differences between layers. The slab's free faces can set its gap. The melt's height is fixed by an assumed volume for each oxide, which the added thickness mostly repeats.", "note": "This is one small glass. Its step scatters from glass to glass by 0.6 to 1.2 V, depending on the layer, so only the mean of many is a prediction. A state's shares are as the DFT code divides it among the atoms, and another division would give other shares.", "zero_of_the_shifts": "The blank only adds HfO₂ to HfO₂, which should shift nothing, yet its vacuum step lies 0.26 ± 0.05 V from that of the stack with no layer, for an unknown cause. So the zero of these shifts is unsure by about that much, and those from the blank were mostly more negative than the measured ones. This layer's mean shift is negative from the blank and positive from the stack with no layer, so the calculation doesn't show which way it moves a threshold.", "threshold_shift_of_all_cells_V": {"mean": -0.252, "standard_error": 0.083, "cells": 124, "mean_from_the_stack_with_no_layer": 0.008}, "r2SCAN": {"vacuum_step_hafnia_less_silica_eV": -1.634, "slab_gap_eV": 2.266, "highest_filled_state_shares": {"O": 0.95, "Si": 0.0, "Hf": 0.04, "Mo": 0.0}, "lowest_empty_state_shares": {"O": 0.38, "Si": 0.0, "Hf": 0.03, "Mo": 0.59}, "threshold_shift_V": 0.064, "largest_force_left_eV_per_angstrom": 0.061, "dopants": {"Mo": {"effective_coordination_number": 3.89, "oxygen_bond_angstrom": 1.78, "share_of_its_oxygens_on_Si": 0.06, "share_of_its_oxygens_on_Hf": 0.55}}, "Si_O_Si_bridges": 47, "oxygens_on_one_Si": 2, "O_O_bonds": 0}, "structure_from_the_learned_potentials": {"cell_angstrom": [10.5, 10.5, 31.0], "elements": "O Si Si O O Si Si O O Si O O O O O O Si Si O O O O O Si O O O O O Si O O Si Si Si O O O O O Si O Si O O Si O Si O O O O O O Si Si Si O Si O Si O O O O O Si Si Si O O O O O O O Hf O O Hf Hf O Hf O Hf O O Hf O O O Hf O O Hf O Hf O O Hf O O O O Hf O O O Hf Hf O O O Hf O Hf O Hf O O O Hf O Hf O Hf O O O Hf O O Hf O O Hf O Hf O O O Hf O O Mo O Mo O Mo O O O O O O O O Mo O O Mo O O Mo O O Mo O O O O Mo O O O O", "tags": "01110110100100100000110011110000010110001101001101000110001101001101100012212112121121211212222111121122221221122221211121122112121112212211212211111111111111111111111111111111", "positions_angstrom": [[3.617, 1.126, 7.507], [0.244, 1.117, 11.82], [7.963, 0.731, 11.989], [7.981, 0.804, 10.354], [2.63, 7.328, 5.68], [7.048, 5.636, 11.738], [3.053, 1.496, 11.587], [6.095, 4.151, 5.917], [7.487, 6.892, 12.724], [1.507, 3.139, 6.303], [9.418, 0.23, 6.134], [2.136, 8.426, 10.146], [2.141, 4.634, 6.064], [0.182, 6.115, 6.126], [6.081, 2.869, 10.275], [10.441, 2.784, 5.97], [6.279, 2.517, 6.107], [1.749, 6.162, 6.456], [7.219, 9.412, 6.986], [8.988, 1.961, 8.057], [3.202, 10.392, 11.858], [9.321, 1.506, 12.49], [2.459, 2.173, 5.406], [8.832, 9.543, 7.086], [6.37, 4.297, 12.408], [4.459, 8.241, 11.278], [8.927, 7.86, 10.814], [2.054, 8.121, 12.716], [9.32, 8.074, 6.69], [2.61, 7.685, 8.776], [4.846, 8.746, 6.447], [6.202, 2.205, 7.706], [6.778, 5.261, 6.908], [8.507, 8.134, 12.368], [9.443, 6.507, 7.062], [0.032, 1.165, 10.197], [6.699, 1.598, 12.5], [1.699, 2.822, 7.898], [9.465, 6.393, 8.693], [7.808, 2.2, 5.656], [0.746, 8.907, 13.386], [5.964, 6.232, 10.697], [3.26, 8.761, 6.223], [0.354, 6.137, 11.093], [5.09, 1.649, 5.391], [9.194, 1.832, 6.432], [2.943, 1.622, 9.984], [2.963, 8.826, 11.504], [9.324, 9.931, 8.585], [8.385, 5.272, 10.873], [3.969, 6.852, 9.089], [2.619, 8.9, 7.701], [6.53, 4.688, 8.407], [0.481, 10.1, 12.348], [5.837, 2.828, 11.872], [3.077, 2.262, 8.534], [6.088, 8.315, 7.353], [6.265, 6.781, 6.863], [9.439, 6.392, 10.309], [1.594, 1.941, 12.186], [3.602, 1.123, 5.876], [4.27, 2.42, 12.149], [8.343, 5.433, 6.563], [1.749, 6.509, 8.064], [7.935, 9.653, 12.459], [9.914, 7.93, 13.269], [5.746, 3.326, 8.784], [9.204, 0.885, 9.289], [5.144, 7.428, 10.046], [5.972, 8.356, 8.986], [3.092, 10.142, 5.373], [4.138, 3.494, 8.634], [9.133, 1.058, 19.864], [0.193, 7.95, 23.603], [0.241, 9.701, 25.558], [6.682, 9.727, 21.93], [1.607, 9.7, 24.083], [4.106, 3.322, 20.769], [3.054, 10.141, 18.036], [6.856, 2.693, 24.102], [5.152, 7.987, 21.295], [5.445, 0.948, 23.613], [7.995, 2.715, 20.457], [1.301, 2.61, 21.995], [9.448, 4.444, 25.194], [9.334, 9.719, 21.601], [8.3, 9.697, 25.623], [0.257, 4.263, 21.419], [0.126, 4.345, 16.638], [7.967, 4.443, 23.815], [1.289, 6.224, 14.796], [6.856, 6.194, 24.101], [3.043, 9.698, 25.618], [8.302, 6.197, 25.623], [1.607, 2.699, 24.081], [3.804, 5.155, 18.691], [2.388, 6.43, 20.026], [1.23, 6.247, 21.871], [6.351, 1.225, 16.899], [6.859, 9.695, 24.097], [5.805, 9.512, 19.686], [6.619, 1.26, 19.864], [5.486, 2.693, 25.574], [5.44, 4.443, 23.615], [1.606, 6.2, 24.083], [2.722, 7.95, 23.799], [6.964, 4.459, 20.149], [7.97, 7.945, 23.81], [9.446, 7.946, 25.193], [5.322, 0.75, 21.487], [6.626, 6.32, 21.957], [5.442, 7.939, 23.615], [8.301, 2.693, 25.627], [9.448, 0.946, 25.192], [5.487, 6.192, 25.574], [7.865, 9.903, 20.089], [0.19, 4.448, 23.602], [2.556, 9.777, 20.303], [1.07, 8.078, 20.022], [0.656, 0.39, 17.119], [0.243, 2.699, 25.559], [0.177, 2.019, 18.492], [4.038, 9.631, 21.837], [4.189, 4.447, 25.196], [5.485, 9.696, 25.564], [10.249, 7.854, 21.471], [9.278, 5.896, 21.093], [2.724, 0.947, 23.797], [8.113, 5.888, 18.203], [4.189, 7.946, 25.196], [1.364, 9.804, 21.974], [3.615, 8.064, 19.876], [0.015, 0.946, 21.556], [2.72, 4.452, 23.799], [0.242, 6.197, 25.56], [5.032, 0.399, 18.344], [0.195, 0.953, 23.601], [4.19, 0.946, 25.194], [8.573, 7.963, 20.075], [6.447, 2.669, 21.98], [7.973, 0.946, 23.807], [5.426, 4.628, 21.584], [3.044, 2.698, 25.61], [3.044, 6.2, 25.615], [2.055, 10.069, 16.402], [6.188, 7.025, 19.642], [0.955, 5.675, 12.865], [3.892, 0.851, 20.057], [3.396, 3.501, 19.07], [1.124, 0.782, 19.831], [1.807, 4.474, 20.137], [2.406, 4.899, 12.541], [4.895, 8.135, 14.392], [5.783, 6.553, 16.69], [1.07, 9.305, 14.911], [7.845, 5.291, 15.141], [1.943, 2.865, 18.139], [4.741, 7.978, 16.059], [9.828, 3.51, 19.639], [2.957, 0.703, 15.566], [7.696, 6.572, 16.208], [9.051, 2.045, 17.259], [1.564, 6.343, 17.938], [0.61, 5.961, 16.494], [8.153, 9.819, 18.002], [9.627, 6.982, 16.558], [7.74, 6.25, 19.873], [4.559, 2.499, 18.182], [7.55, 7.99, 15.297], [8.428, 0.158, 15.197], [4.063, 6.132, 21.376], [8.025, 0.642, 16.763], [5.367, 9.418, 16.856], [2.974, 8.168, 16.378], [9.232, 2.676, 21.965], [10.35, 4.472, 13.242]]}, "structure_after_r2SCAN": {"cell_angstrom": [10.5, 10.5, 31.0], "elements": "O Si Si O O Si Si O O Si O O O O O O Si Si O O O O O Si O O O O O Si O O Si Si Si O O O O O Si O Si O O Si O Si O O O O O O Si Si Si O Si O Si O O O O O Si Si Si O O O O O O O Hf O O Hf Hf O Hf O Hf O O Hf O O O Hf O O Hf O Hf O O Hf O O O O Hf O O O Hf Hf O O O Hf O Hf O Hf O O O Hf O Hf O Hf O O O Hf O O Hf O O Hf O Hf O O O Hf O O Mo O Mo O Mo O O O O O O O O Mo O O Mo O O Mo O O Mo O O O O Mo O O O O", "tags": "01110110100100100000110011110000010110001101001101000110001101001101100012212112121121211212222111121122221221122221211121122112121112212211212211111111111111111111111111111111", "positions_angstrom": [[3.617, 1.126, 7.507], [0.254, 1.144, 11.73], [7.977, 0.756, 11.98], [7.993, 0.819, 10.347], [2.63, 7.328, 5.68], [7.041, 5.637, 11.713], [3.072, 1.493, 11.578], [6.095, 4.151, 5.917], [7.441, 6.92, 12.673], [1.507, 3.139, 6.303], [9.418, 0.23, 6.134], [2.155, 8.438, 10.145], [2.141, 4.634, 6.064], [0.182, 6.115, 6.126], [6.088, 2.874, 10.274], [10.441, 2.784, 5.97], [6.279, 2.517, 6.107], [1.749, 6.162, 6.456], [7.219, 9.412, 6.986], [8.988, 1.961, 8.057], [3.237, 10.394, 11.864], [9.356, 1.511, 12.455], [2.459, 2.173, 5.406], [8.832, 9.543, 7.086], [6.36, 4.312, 12.398], [4.467, 8.218, 11.276], [8.876, 7.864, 10.766], [2.031, 8.158, 12.7], [9.32, 8.074, 6.69], [2.61, 7.685, 8.776], [4.846, 8.746, 6.447], [6.202, 2.205, 7.706], [6.778, 5.261, 6.908], [8.458, 8.159, 12.314], [9.443, 6.507, 7.062], [0.041, 1.255, 10.124], [6.722, 1.632, 12.494], [1.699, 2.822, 7.898], [9.465, 6.393, 8.693], [7.808, 2.2, 5.656], [0.675, 8.965, 13.235], [5.973, 6.208, 10.65], [3.26, 8.761, 6.223], [0.38, 6.197, 11.016], [5.09, 1.649, 5.391], [9.194, 1.832, 6.432], [2.957, 1.606, 9.979], [2.987, 8.838, 11.495], [9.324, 9.931, 8.585], [8.41, 5.272, 10.897], [3.969, 6.852, 9.089], [2.619, 8.9, 7.701], [6.53, 4.688, 8.407], [0.463, 10.075, 12.102], [5.841, 2.841, 11.864], [3.077, 2.262, 8.534], [6.088, 8.315, 7.353], [6.265, 6.781, 6.863], [9.427, 6.406, 10.292], [1.607, 1.925, 12.168], [3.602, 1.123, 5.876], [4.279, 2.423, 12.148], [8.343, 5.433, 6.563], [1.749, 6.509, 8.064], [7.908, 9.675, 12.416], [9.88, 7.96, 13.178], [5.746, 3.326, 8.784], [9.202, 0.893, 9.272], [5.149, 7.42, 10.034], [5.972, 8.356, 8.986], [3.092, 10.142, 5.373], [4.138, 3.494, 8.634], [8.871, 1.701, 19.462], [-0.071, 8.597, 23.197], [-0.022, 10.348, 25.151], [6.395, 10.406, 21.529], [1.344, 10.347, 23.676], [3.927, 3.78, 20.546], [2.864, 10.676, 17.624], [6.592, 3.34, 23.695], [4.889, 8.679, 20.916], [5.181, 1.595, 23.206], [7.753, 3.356, 20.048], [1.051, 3.227, 21.593], [9.184, 5.091, 24.787], [9.067, 10.374, 21.215], [8.036, 10.344, 25.217], [0.023, 4.889, 21.018], [0.052, 4.502, 16.541], [7.704, 5.09, 23.408], [1.313, 6.313, 14.616], [6.592, 6.841, 23.695], [2.779, 10.345, 25.211], [8.038, 6.844, 25.217], [1.343, 3.346, 23.674], [3.704, 5.668, 18.52], [2.192, 7.004, 19.687], [0.991, 6.896, 21.472], [6.095, 1.739, 16.446], [6.596, 10.342, 23.69], [5.558, 10.139, 19.295], [6.358, 1.892, 19.477], [5.222, 3.34, 25.167], [5.177, 5.09, 23.208], [1.342, 6.847, 23.676], [2.458, 8.597, 23.392], [6.713, 5.097, 19.759], [7.707, 8.592, 23.403], [9.182, 8.593, 24.786], [5.024, 1.473, 21.076], [6.42, 6.953, 21.547], [5.178, 8.586, 23.208], [8.037, 3.34, 25.22], [9.184, 1.593, 24.786], [5.223, 6.838, 25.167], [7.617, 10.556, 19.723], [-0.073, 5.095, 23.195], [2.285, 10.401, 19.882], [0.837, 8.676, 19.579], [0.53, 1.039, 16.652], [-0.02, 3.346, 25.152], [-0.04, 2.703, 18.011], [3.764, 10.33, 21.416], [3.926, 5.094, 24.789], [5.222, 10.342, 25.158], [10.047, 8.53, 21.065], [9.033, 6.544, 20.762], [2.461, 1.594, 23.39], [7.904, 6.487, 17.929], [3.926, 8.593, 24.789], [1.078, 10.394, 21.549], [3.37, 8.684, 19.524], [-0.238, 1.593, 21.13], [2.457, 5.099, 23.393], [-0.022, 6.844, 25.153], [4.817, 0.96, 17.93], [-0.068, 1.6, 23.195], [3.927, 1.593, 24.787], [8.34, 8.606, 19.714], [6.258, 3.316, 21.59], [7.709, 1.592, 23.4], [5.181, 5.258, 21.18], [2.78, 3.345, 25.203], [2.78, 6.847, 25.208], [1.86, 10.559, 16.015], [5.942, 7.692, 19.283], [1.115, 5.728, 12.705], [3.622, 1.483, 19.582], [3.276, 3.987, 18.794], [0.856, 1.4, 19.399], [1.62, 5.057, 19.815], [2.641, 5.147, 12.316], [4.787, 8.645, 14.091], [5.552, 6.94, 16.357], [0.858, 9.552, 14.724], [7.592, 5.457, 15.03], [1.876, 3.363, 17.849], [4.601, 8.452, 15.752], [9.615, 4.133, 19.233], [2.788, 1.05, 15.039], [7.448, 6.828, 15.987], [8.792, 2.55, 16.839], [1.423, 6.746, 17.624], [0.501, 6.147, 16.25], [7.924, 10.391, 17.648], [9.525, 7.092, 16.17], [7.484, 6.919, 19.603], [4.483, 3.127, 17.846], [7.517, 8.227, 15.033], [8.2, 0.573, 14.835], [3.843, 6.768, 21.041], [7.772, 1.148, 16.36], [5.239, 9.874, 16.571], [2.857, 8.637, 16.076], [8.993, 3.322, 21.551], [10.688, 4.378, 13.072]]}, "run_times": ["melt and quench of 2 cells with the learned potential PET-MAD, 64 runs (176 atoms): 2,245 to 7,920 s each on 4 vCPUs (AMD EPYC, Intel Xeon).", "r²SCAN relaxation, 128 runs (176 atoms): 134 to 1,519 s each on 16 vCPUs (AMD EPYC, Intel Xeon).", "HSE06 single point, 4 runs (176 atoms): 613 to 1,022 s each on 16 vCPUs (AMD EPYC, Intel Xeon)."]}